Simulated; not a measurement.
{"formula": "C2H8N6NiS2", "space_group": "P2_1/c", "property": "orbital make-up of the electronic states", "method": {"name": "r²SCAN+rVV10, with Löwdin's projections of the states", "program": "our DFT code", "known_error": "In our tests on 61 crystals, our DFT code and VASP agreed within 0.05 eV on a centre and 1 point on a share nine times in ten, but another choice of orbitals often changes a share by 10 to 60% of itself, and typically moves a centre by 0.1 eV, or by 0.3 for an early metal's d and 0.7 for a metal's p."}, "notes": ["Our DFT code projects the states on free atoms' orbitals, made orthogonal by Löwdin's method, and our own script averages over energy, so counts and shares are approximate.", "A shell's centre is the mean energy of the middle 80% of its filled states, over all its element's atoms, and its marks are the means around their 10% and 90% points. Its count includes its share of the bonds, so a formally empty shell has one too.", "Energies are from the valence-band top, and states are counted down to −12 eV. A shell may have gaps between its marks, so its centre is a mean and needn't be a level. Weight in a distant band can pull a mark far out, and the centre too.", "The shares of the highest filled and the lowest empty state are means over any states that are degenerate with them. Those within 0.3 eV can differ, since a flatter band nearby can outweigh that state.", "The rest of the states lies in shells that aren't named, such as most elements' outer s, or in no orbital, as between the atoms. Most metals' empty p shells aren't projected on, so their neighbours' counts and shares take in part of that weight."], "caution": "Some of these results are doubtful; see the notes after them.", "values": {"filled_shells": {"Ni 3d": {"electrons_per_atom": 8.7, "centre_eV": -1.26, "lower_mark_eV": -3.9, "upper_mark_eV": -0.1}, "C 2p": {"electrons_per_atom": 1.9, "centre_eV": -6.26, "lower_mark_eV": -9.4, "upper_mark_eV": -4.2}, "N 2p": {"electrons_per_atom": 3.8, "centre_eV": -6.07, "lower_mark_eV": -9.9, "upper_mark_eV": -1.5}, "H 1s": {"electrons_per_atom": 0.5, "centre_eV": -8.43, "lower_mark_eV": -10.5, "upper_mark_eV": -4.3}, "S 3p": {"electrons_per_atom": 4.4, "centre_eV": -3.12, "lower_mark_eV": -6.6, "upper_mark_eV": -1.1}}, "shares_within_0.3_eV_of_the_valence_band_top_percent": {"Ni 3d": 66, "S 3p": 23, "N 2p": 6, "H 1s": 1, "C 2p": 1, "the rest": 4}, "shares_within_0.3_eV_of_the_conduction_band_bottom_percent": {"Ni 3d": 46, "S 3p": 26, "N 2p": 15, "C 2p": 1, "H 1s": 1, "the rest": 11}, "shares_of_the_highest_filled_state_percent": {"Ni 3d": 65, "S 3p": 24, "N 2p": 6, "C 2p": 1, "H 1s": 1, "the rest": 4}, "shares_of_the_lowest_empty_state_percent": {"Ni 3d": 49, "S 3p": 23, "N 2p": 13, "H 1s": 2, "C 2p": 1, "the rest": 12}}, "structure": {"cell": {"a": 9.28, "b": 6.819, "c": 5.881, "beta": 97.11}, "sites": [["Ni", "2a", 0, 0, 0], ["C", "4e", 0.3101, 0.044, 0.1588], ["N", "4e", 0.1616, 0.5826, 0.3558], ["N", "4e", 0.3069, 0.5414, 0.4604], ["N", "4e", 0.4365, 0.1098, 0.2684], ["H", "4e", 0.1546, 0.7319, 0.3285], ["H", "4e", 0.1537, 0.5195, 0.1962], ["H", "4e", 0.4393, 0.1664, 0.4271], ["H", "4e", 0.4679, 0.5807, 0.2974], ["S", "4e", 0.1519, 0.0837, 0.2899]], "relaxed_in": "r²SCAN+rVV10", "starting_structure": "a measured one from the Crystallography Open Database"}, "ground_state": {"method": "r²SCAN+rVV10", "program": "our DFT code", "energy_above_hull_meV_per_atom": 165, "magnetic_order": "none"}, "notes_on_the_results": {"notes": ["What a shell has below the lowest energy that is counted, as in the 2s bands of N, O and F, is left out, so its count can be short. That limit may run through a band here, so the marks and centres of H 1s may depend on it.", "The remaining notes are on the crystal's structure and ground state.", "Its volume ends 6% smaller than in the measured structure from which it began. The calculation leaves out thermal and zero-point expansion.", "In our tests on crystals of molecules, so narrow a gap in r²SCAN+rVV10 was typically 40 to 50% narrower than HSE06's."]}, "run_times": {"this_property": ["Our DFT code, r²SCAN+rVV10 single point with density of states (38 atoms, 60 k-points, 480-point k-mesh for the density of states): 53 s on 16 vCPUs (AMD EPYC)."]}}